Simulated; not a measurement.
{"formula": "BaCaZnP2", "space_group": "Cmc2_1", "property": "point defect", "of": {"defect": "Li on Zn's site"}, "method": {"name": "r²SCAN+rVV10 supercell at one k-point, searched from several starting structures in PBEsol, corrected for its size, and set against HSE06's band edges", "program": "VASP 6.6.1, with our DFT code for the band edges and the permittivity, and pydefect 0.10.1 for the correction", "known_error": "Twenty-four acceptors' levels were 0.26 eV from measured ones on average, and mostly too deep; formation energies were 0.5 eV off for Schottky and Frenkel pairs, nearly all in halides, and a like calculation of neutral oxygen vacancies was 0.8 eV off."}, "notes": ["Charges from +1 to −1 were calculated, in a supercell of 50 atoms whose images lie 10.9 Å apart. There, at one mean-value k-point, away from Γ, VASP relaxed ten defect structures with PBEsol, and then, with r²SCAN+rVV10, the best at each charge that the defect held. A relaxation stops, often at its first step in the second functional, once it is predicted to gain under 4 meV more in the first or 8 meV in the second, and that gain is counted. One that runs out of steps may have up to 50 meV left. The size correction (after Kumagai and Oba) uses a static permittivity of 15.6 to 18.4 by axis.", "Only the nearest neighbours are listed, so longer bonds may be left out."], "caution": "Some of these results are doubtful; see the notes after them.", "structure": {"cell": {"a": 4.205, "b": 16.826, "c": 6.932}, "sites": [["Ba", "4a", 0, 0.2021, 0], ["Ca", "4a", 0, 0.0251, 0.2988], ["Zn", "4a", 0, 0.4114, 0.1404], ["P", "4a", 0, 0.1563, 0.5543], ["P", "4a", 0, 0.446, 0.5078]], "relaxed_in": "r²SCAN+rVV10", "starting_structure": "a calculated one from the Open Quantum Materials Database"}, "values": {"host_band_gap_eV": 1.19, "stable_charges": [0, -1], "transition_levels": [{"charges": "0/-1", "above_valence_band_eV": 0.03, "below_conduction_band_eV": 1.17, "kind": "shallow acceptor"}], "formation_energy_with_fermi_level_at_valence_band_top_eV": {"0": 0.7, "-1": 0.73}, "formation_energy_with_fermi_level_in_mid_gap_eV": 0.14, "growth_for_these_energies": {"favours_the_defect": "most", "chemical_potentials_from_elements_at_0_K_eV": {"Li": -0.87, "Zn": -0.61}, "in_equilibrium_with": ["solid Ba₅P₄ from the Materials Project", "solid Ba₃P₄ from the Materials Project", "solid LiCaP from the Materials Project"]}}, "ground_state": {"method": "r²SCAN+rVV10", "program": "our DFT code", "energy_above_hull_meV_per_atom": 0, "magnetic_order": "none"}, "notes_on_the_results": {"notes": ["Aligned by the mean electrostatic potential, HSE06's valence-band top lies 0.23 eV below r²SCAN+rVV10's, and its conduction-band bottom 0.15 eV above r²SCAN+rVV10's, whose gap is 0.82 eV with the supercell's settings. Unless it is said below, a deep level stays put while those edges move, so its depth changes by that edge's shift.", "The level (0/−1) is shallow: no deeper state of its hole was found by a search that began in PBEsol, and a hydrogen-like model with a calculated band mass of 0.6 free-electron masses binds it by roughly 0.028 eV.", "At a charge of −1, it has 4 P at 2.53 to 2.72 Å and 2 Ca at 3.03 Å, where Zn had 4 P at 2.46 to 2.61 Å and 2 Ca at 3.05 Å.", "With the Fermi level at the valence-band top, the formation energy is 2.53 eV at a charge of +1. By these runs that charge is never stable, and in a larger cell the defect may not keep it.", "With the Fermi level less than 0.46 eV below the conduction-band bottom its energy is below zero, so it would form until it had pushed the Fermi level back.", "The remaining notes are on the crystal's structure and ground state.", "At its size, the gap in r²SCAN+rVV10 is typically 20 to 40% too narrow, by our tests, and can be under half the real one."]}, "run_times": {"this_property": ["Our DFT code, r²SCAN single point, 2 runs (10 atoms): 11 s (48 k-points) and 21 s (162 k-points) on 4 vCPUs (AMD EPYC).", "Our DFT code, r²SCAN single point with band energies (10 atoms, 135 k-points, bands at 99 k-points): 15 s on 16 vCPUs (AMD EPYC).", "Our DFT code, r²SCAN single point with band energies (10 atoms, 135 k-points, bands at 8 k-points): 18 s on 4 vCPUs (AMD EPYC).", "Our DFT code, HSE06 single point (10 atoms, 80 k-points): 99 s on 16 vCPUs (AMD EPYC).", "Our DFT code, r²SCAN single point with band energies (10 atoms, 135 k-points, bands at 4 k-points): 17 s on 4 vCPUs (AMD EPYC).", "Our DFT code, r²SCAN DFPT Γ-point phonons, permittivity and Born charges with their ground state (10 atoms, 135 k-points, further k-points of its own for the field's response): 72 s on 16 vCPUs (AMD EPYC).", "pydefect, finite-size charge corrections, 9 runs: 1 to 2 s each on 4 vCPUs (AMD EPYC), summing to 13 s.", "Its runs, timed or not, include those on the perfect crystal, and any on an element, but not those behind its hull of competing phases."]}}